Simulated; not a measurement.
{"material": "amorphous Al₇₆Y₁₂Zr₁₂ oxide", "nominal_atomic_percent": {"Al": 29.69, "O": 60.94, "Y": 4.69, "Zr": 4.69}, "how_its_cells_were_made": "The learned potential PET-MAD-S 1.6 cooled 6 melts of about 99 atoms (starting temperature 3200 to 3600 K) at 70 to 78 K/ps, with its pressure corrected to DFT's, to 45% of their starting temperature, and then to 300 K in a few ps. VASP, in r²SCAN+rVV10 without spin, then relaxed each glass's atoms and volume at 0 K. Springs kept the hot anions from pairing. So fast a quench leaves more disorder than a real glass has, and the composition may really crystallise or unmix.", "cell": "Number 3 of 6. One cell's values scatter about the glass's.", "atoms_in_the_cell": {"Al": 29, "O": 59, "Y": 5, "Zr": 4}, "structure": {"method": "A learned potential's quench, last relaxed in r²SCAN+rVV10 by our DFT code.", "cubic_cell_side_angstrom": 10.27, "positions_angstrom": {"Al": [[7.65, 0.24, 3.31], [2.61, 1.17, 2.09], [3.32, 9.47, 8.51], [9.5, 8.69, 4.62], [8.94, 8.36, 1.58], [4.4, 5.13, 5.42], [4.83, 4.06, 8.86], [4.65, 9.06, 5.01], [4.43, 6.85, 2.36], [6.93, 3.69, 6.38], [1.91, 8.73, 3.54], [7.63, 3.19, 3.53], [5.17, 1.55, 4.18], [4.85, 9.44, 2.0], [9.74, 9.18, 7.83], [5.34, 6.92, 7.32], [10.03, 0.93, 2.35], [9.15, 1.17, 5.48], [1.12, 9.09, 0.27], [1.83, 10.06, 6.18], [7.84, 2.92, 0.59], [0.66, 3.57, 1.69], [1.9, 4.6, 8.99], [8.43, 6.47, 7.18], [8.26, 1.43, 8.25], [3.7, 7.11, 9.88], [4.78, 1.45, 10.14], [9.86, 3.54, 7.09], [2.0, 5.81, 2.06]], "O": [[3.87, 2.09, 3.11], [1.14, 2.09, 2.83], [0.39, 9.83, 3.55], [2.16, 8.76, 7.34], [3.61, 3.59, 5.45], [9.83, 7.43, 7.73], [5.66, 7.94, 5.88], [7.38, 1.68, 9.69], [0.68, 7.63, 4.7], [9.87, 2.24, 8.38], [0.26, 9.89, 9.22], [0.82, 4.64, 7.62], [0.3, 7.96, 1.22], [8.67, 1.72, 3.72], [2.59, 7.24, 2.84], [7.91, 4.56, 10.19], [8.21, 9.89, 4.85], [8.16, 9.95, 8.03], [8.64, 7.68, 3.18], [8.43, 4.64, 6.99], [3.78, 6.19, 6.64], [7.76, 7.93, 0.37], [8.61, 10.1, 1.9], [7.03, 6.99, 8.14], [5.95, 0.33, 3.18], [5.16, 3.18, 0.05], [6.31, 2.87, 4.7], [5.53, 0.15, 0.73], [2.31, 0.8, 8.05], [4.88, 0.49, 5.54], [0.24, 5.31, 2.13], [0.0, 2.63, 5.6], [4.56, 5.61, 3.76], [9.47, 2.52, 1.34], [2.87, 9.08, 4.99], [7.99, 2.07, 6.6], [10.26, 10.02, 6.26], [8.57, 7.03, 5.5], [6.82, 2.99, 2.04], [2.27, 1.37, 5.53], [6.11, 5.3, 5.96], [3.13, 9.81, 2.48], [5.13, 8.25, 3.38], [2.72, 8.77, 10.02], [5.08, 5.77, 9.17], [4.85, 7.91, 0.9], [2.32, 4.15, 2.61], [5.71, 3.26, 7.58], [8.22, 4.76, 3.96], [3.2, 3.54, 8.47], [1.03, 0.45, 1.09], [1.24, 3.6, 0.02], [6.09, 5.89, 1.91], [3.1, 1.6, 0.43], [4.61, 8.15, 8.49], [3.48, 5.8, 1.06], [1.04, 5.0, 4.96], [2.33, 6.28, 9.04], [4.72, 0.5, 8.6]], "Y": [[3.93, 1.95, 6.98], [1.63, 6.67, 6.82], [6.47, 9.31, 9.31], [6.71, 6.69, 4.22], [4.64, 3.96, 2.06]], "Zr": [[6.85, 6.14, 0.05], [9.86, 5.93, 4.01], [1.85, 3.1, 4.58], [1.22, 1.56, 9.53]]}}, "density": {"method": "The volume that VASP's r²SCAN+rVV10 gave after the learned potential's quench.", "known_error": "It was 4% from the measured density (root mean square) in 45 oxide glasses and dense films.", "g_per_cm3": 3.89}, "thermal_conductivity": {"method": "Calculated by the harmonic theory of Allen and Feldman, in r²SCAN+rVV10 without spin, by our plane-wave PAW DFT code. That relaxed the cell's atoms again at its volume, to 0.003 eV/Å, and found its force constants by perturbation theory, at 500 eV and Γ. They were interpolated to 4×4×4 wavevectors, with the long-ranged forces of the Born charges. A mode's diffusivity sums its couplings to the others by the heat flux, and we gave that sum's delta function a Gaussian's standard deviation of 1.4 meV, which is four spacings of the lower half of the modes. The modes have Bose–Einstein statistics, and the structure is frozen at every temperature. Anharmonicity, the long free paths of sound waves, any electrons' heat and a film's interfaces are left out.", "known_error": "It usually reads low, and it failed its check on films. For about 55 bulk oxide glasses at room temperature, it gave a median 0.8 of the measured value, and 0.65 to 1.1 for eight in ten. About a quarter of those were measured as diffusivities, which we multiplied by our own heat capacities. For 19 oxide and nitride films the median was 0.8 too, but that range was 0.5 to 1.6, and it predicted the changes between one laboratory's films no better than assuming none. In–Zn and In–Ga–Zn oxides read 0.45 to 0.75, and no oxide of Hf or Zr could be checked. Other temperatures are nearly unchecked, and the cold values can be much lower still, as Si₃N₄'s was at 100 K.", "at_300_k_w_per_m_k": 1.23, "along_x_y_and_z_at_300_k_w_per_m_k": [1.18, 1.34, 1.16], "by_temperature_w_per_m_k": {"100 K": 0.493, "150 K": 0.76, "200 K": 0.965, "250 K": 1.12, "300 K": 1.23, "400 K": 1.37, "500 K": 1.45, "600 K": 1.5}}, "dielectric_response": {"method": "Perturbation theory in r²SCAN+rVV10 by our DFT code, on a shifted 2×2×2 mesh, with the ions' part from the harmonic modes at Γ. One soft mode can dominate that part in a cell.", "known_error": "These weren't themselves checked against measurements. In 356 oxide cells both constants were a median 2% above those of a method in VASP, whose static constant erred by about 25% against measured oxides. That one was 1.6 to 1.8 times too high for five of nine films with much La or Zr, and only 0.4 to 0.6 of the four highest measured constants, those of Nb₂O₅, SrTa₂O₆, LaLuO₃ and a bismuth borate.", "electronic_dielectric_constant": 3.24, "static_dielectric_constant": 11.2, "mean_born_charges_e": {"Al": 2.82, "O": -2.01, "Y": 3.71, "Zr": 4.53}}, "run_times": ["r²SCAN+rVV10 relaxation, perturbation theory with a field and Allen–Feldman sums in our DFT code (97 atoms): 364 s on 16 vCPUs (AMD EPYC)."]}